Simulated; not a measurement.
{"material": "amorphous Nb₀.₉Sm₀.₁O₁.₇₅N₀.₄₄ on monolayer WSe₂", "family": "amorphous insulators on monolayer channels", "design": {"channel": "WSe2", "host": "Nb", "guest": "Sm", "share": 0.1, "nitrogen": 0.2}, "what": "one periodic stack of amorphous Nb₀.₉Sm₀.₁O₁.₇₅N₀.₄₄ and monolayer WSe₂, with two interfaces", "formula": "Nb34Sm4W12H8N18O68Se24", "method": "A stack is periodic, with one perfect trigonal prismatic sheet of 12 formula units between the two faces of a film of the insulator. The film was melted and quenched alone by the learned potential PET-MAD, with every mass set to 25 u, and four hydrogens on each face, which extra anions balance (two H₂O in an oxide). Restraints kept it within 21 Å, the anions apart, and each hydrogen on an anion near its face. That potential, with D3's dispersion, laid the sheet on the film and set the stack's height. Then r²SCAN+rVV10 relaxed its atoms for up to about eight steps at Γ, and r²SCAN at one other k-point lined up the sheet and the film's middle by the potentials at their atoms. The insulator's edges are medians over 5 cells of the glass alone, which PET-MAD quenched and r²SCAN relaxed. They are from PBE0 with 1/ε∞ of exact exchange, in one snapshot of PET-MAD's zero-point and 300 K vibrations. The sheet is cut from the 2H crystal, as r²SCAN+rVV10 relaxes that. Its edges are the free sheet's in HSE06, each moved as spin–orbit coupling moves r²SCAN's. The code is our DFT code, but for the crystal, the spin–orbit shifts and the glass's ε∞, which are VASP's.", "check_against_measurements": {"summary": "This method failed its check, against 20 barriers for holes by photoemission on MoS₂ and WS₂ of one or more layers. A change of insulator was 1.31 eV off (root mean square), where 0.5 was allowed and predicting no change gives 1.28. The values were 1.0 eV off, and the worst, one each of TiO₂ and ZnO, 2.5 eV. Three changes of channel on silica were 0.95 eV off, against 0.57. Six conduction edges by internal photoemission were from 0.4 eV too low to 1.4 eV too high. These figures are from before hydrogen was tethered to the anions in the melt. The channel's gap, which the barrier for electrons subtracts, is unchecked, as are the density, the permittivity and the bonds.", "properties": {}}, "known_limit": "Where our DFT code holds a lanthanide's 4f shell in the core, it uses pslibrary's PAW files with an added f projector. That projector was set by agreement with VASP, so a repeat in VASP isn't wholly independent.", "caveats": ["The barriers rest on the dipoles of the film's faces, which the potential and the assumed amount of hydrogen set, and the standard errors leave that out. The potential feels no long-range field, and nothing keeps a film unpolarised. So a stack's barriers are for the film's middle, between faces whose own can differ by 2 eV. An insulator that is grown on a sheet may meet it quite differently, and its screening of the sheet's gap isn't included.", "A stack has a gap if r²SCAN gives it over 0.3 eV at its one k-point. The others are averaged in, and the mean is unsound if they are the majority.", "The learned potential treated Sm as Y. DFT has Sm with its 4f shell in the core, so the edges leave out any 4f levels.", "By our own rule, a cell is partly crystallised if its cations' strongest Bragg peak is over half a perfect crystal's. Glassy ones have 0.15 to 0.4 of it, and some lie between.", "The hybrid's gaps of these glasses can miss those of real films by about 2 eV either way. Silica's is 9.9 eV against a measured 8.9 (Afanas'ev and Stesmans, 2000).", "The quick quench leaves defects in some films, such as molecules of water, or silicon with under four anions."], "this_stack": {"electron_barrier_ev": -0.689, "hole_barrier_ev": 2.85, "r2scan_gap_at_one_k_point_ev": 1.017}, "mean_of_all_stacks": {"electron_barrier_ev": -0.535, "hole_barrier_ev": 2.703, "percent_with_a_gap": 93.75}, "partly_crystallised": false, "strongest_bragg_peak_of_the_cations": 0.302, "closest_pair_across_without_hydrogen": {"atoms": "Se–O", "angstrom": 2.9}, "hydrogens_on_no_anion": 0, "oxygens_with_two_or_more_hydrogens": 0, "quench_ps": 13.8, "structure_from_learned_potential": {"lattice_angstrom": [[11.424, 0.0, 0.0], [-5.712, 9.894, 0.0], [0.0, 0.0, 26.501]], "sites_fractional": [["W", 0.1893, 0.687, 0.0548], ["Se", 0.8551, 0.3526, 0.992], ["Se", 0.8556, 0.3558, 0.1173], ["W", 0.3551, 0.0213, 0.0562], ["Se", 0.0231, 0.6877, 0.9918], ["Se", 0.0234, 0.6879, 0.1164], ["W", 0.188, 0.1863, 0.0556], ["Se", 0.8547, 0.8535, 0.9925], ["Se", 0.8559, 0.8536, 0.1182], ["W", 0.3545, 0.5194, 0.0556], ["Se", 0.0218, 0.1863, 0.9925], ["Se", 0.0217, 0.1869, 0.1186], ["W", 0.5225, 0.8542, 0.0557], ["Se", 0.1874, 0.5181, 0.9932], ["Se", 0.188, 0.5203, 0.1181], ["W", 0.5218, 0.3533, 0.0556], ["Se", 0.1898, 0.0211, 0.9926], ["Se", 0.1875, 0.02, 0.1185], ["W", 0.6893, 0.6867, 0.0557], ["Se", 0.355, 0.3531, 0.9928], ["Se", 0.3547, 0.3532, 0.1182], ["W", 0.8555, 0.0204, 0.0556], ["Se", 0.5223, 0.6866, 0.9935], ["Se", 0.5215, 0.6863, 0.1182], ["W", 0.6893, 0.1873, 0.0556], ["Se", 0.3565, 0.8562, 0.9934], ["Se", 0.3549, 0.8529, 0.1181], ["W", 0.8552, 0.5205, 0.0544], ["Se", 0.5221, 0.1866, 0.9934], ["Se", 0.5228, 0.1877, 0.1187], ["W", 0.0222, 0.8546, 0.0549], ["Se", 0.6875, 0.5198, 0.9923], ["Se", 0.6891, 0.5198, 0.1179], ["W", 0.0209, 0.3524, 0.0555], ["Se", 0.6886, 0.02, 0.9928], ["Se", 0.6889, 0.0206, 0.1185], ["N", 0.3805, 0.9223, 0.3923], ["O", 0.2196, 0.227, 0.5356], ["O", 0.6639, 0.283, 0.3621], ["O", 0.2785, 0.7621, 0.5984], ["Nb", 0.6955, 0.8105, 0.4947], ["Nb", 0.0061, 0.0177, 0.4179], ["N", 0.289, 0.7998, 0.7414], ["O", 0.4637, 0.2133, 0.5493], ["Nb", 0.3068, 0.6568, 0.8503], ["O", 0.5477, 0.7868, 0.7221], ["Nb", 0.9152, 0.3879, 0.557], ["O", 0.7759, 0.4648, 0.5518], ["Nb", 0.147, 0.8142, 0.7856], ["Nb", 0.5794, 0.1803, 0.6991], ["Nb", 0.0906, 0.793, 0.3993], ["O", 0.6125, 0.3719, 0.2623], ["Nb", 0.3658, 0.3585, 0.7241], ["N", 0.2259, 0.0048, 0.7976], ["Nb", 0.4835, 0.895, 0.7548], ["N", 0.9051, 0.4914, 0.316], ["O", 0.4063, 0.5752, 0.8296], ["O", 0.1053, 0.8191, 0.6685], ["Sm", 0.2891, 0.1033, 0.4873], ["O", 0.2671, 0.4523, 0.7226], ["O", 0.7056, 0.5474, 0.3545], ["Sm", 0.0913, 0.3428, 0.4083], ["N", 0.7625, 0.2539, 0.5133], ["O", 0.2528, 0.4289, 0.4651], ["O", 0.7821, 0.7521, 0.5363], ["O", 0.9883, 0.3679, 0.7301], ["Nb", 0.6113, 0.7024, 0.6756], ["O", 0.7519, 0.3184, 0.7156], ["N", 0.9845, 0.8348, 0.7745], ["Nb", 0.3457, 0.8759, 0.3139], ["N", 0.539, 0.0021, 0.564], ["O", 0.1337, 0.5481, 0.2504], ["O", 0.9801, 0.6319, 0.7386], ["Nb", 0.9473, 0.4866, 0.6921], ["O", 0.4649, 0.8401, 0.8191], ["O", 0.4709, 0.3888, 0.4919], ["O", 0.7915, 0.7617, 0.6411], ["Nb", 0.236, 0.7794, 0.6691], ["O", 0.0041, 0.0379, 0.5931], ["O", 0.4139, 0.7586, 0.3073], ["O", 0.4364, 0.4748, 0.3879], ["N", 0.2907, 0.5005, 0.5987], ["O", 0.2156, 0.4802, 0.3463], ["O", 0.4848, 0.0703, 0.7649], ["O", 0.6421, 0.653, 0.4444], ["N", 0.7952, 0.2562, 0.2328], ["O", 0.3788, 0.3326, 0.7937], ["O", 0.4096, 0.9683, 0.6631], ["O", 0.1396, 0.4877, 0.8468], ["O", 0.8582, 0.5891, 0.6561], ["Nb", 0.4035, 0.169, 0.8009], ["Nb", 0.5008, 0.1253, 0.3891], ["Sm", 0.5103, 0.3798, 0.3311], ["N", 0.152, 0.7481, 0.3404], ["O", 0.1637, 0.9881, 0.4129], ["O", 0.3889, 0.6632, 0.4126], ["O", 0.9907, 0.2694, 0.5535], ["Nb", 0.7866, 0.4141, 0.2583], ["Nb", 0.638, 0.3221, 0.5022], ["O", 0.7739, 0.9909, 0.5223], ["Nb", 0.1785, 0.423, 0.6588], ["O", 0.8092, 0.8896, 0.4347], ["O", 0.9312, 0.3909, 0.413], ["N", 0.5417, 0.7549, 0.6191], ["Nb", 0.1465, 0.7296, 0.5319], ["Nb", 0.0712, 0.6485, 0.2712], ["N", 0.2299, 0.8359, 0.252], ["O", 0.2946, 0.3059, 0.6523], ["N", 0.9043, 0.5871, 0.2252], ["O", 0.9936, 0.7263, 0.5611], ["O", 0.4776, 0.261, 0.7232], ["O", 0.6136, 0.5329, 0.5921], ["O", 0.5676, 0.8916, 0.463], ["O", 0.2747, 0.9545, 0.5413], ["O", 0.3997, 0.2061, 0.3891], ["O", 0.5631, 0.2075, 0.6322], ["O", 0.7415, 0.7084, 0.7315], ["Nb", 0.7992, 0.6343, 0.5888], ["O", 0.1942, 0.1686, 0.7273], ["Nb", 0.0319, 0.1359, 0.5312], ["O", 0.6995, 0.4207, 0.4456], ["N", 0.1343, 0.5731, 0.6686], ["O", 0.0566, 0.0869, 0.8409], ["O", 0.3444, 0.6902, 0.9134], ["Nb", 0.0572, 0.0279, 0.7733], ["Nb", 0.8392, 0.1924, 0.7528], ["O", 0.6266, 0.7377, 0.347], ["Nb", 0.4351, 0.5102, 0.458], ["Nb", 0.3718, 0.7968, 0.443], ["N", 0.064, 0.5406, 0.5312], ["N", 0.4701, 0.1865, 0.862], ["Nb", 0.1213, 0.1045, 0.6505], ["Nb", 0.8291, 0.4528, 0.3841], ["O", 0.503, 0.655, 0.5159], ["Nb", 0.7464, 0.7163, 0.3821], ["N", 0.5351, 0.132, 0.4632], ["O", 0.4347, 0.4965, 0.2906], ["O", 0.0529, 0.2416, 0.6543], ["O", 0.2568, 0.0791, 0.6258], ["Nb", 0.6418, 0.0565, 0.5073], ["Sm", 0.4075, 0.368, 0.5806], ["Nb", 0.9049, 0.7524, 0.7052], ["O", 0.0656, 0.1553, 0.3725], ["O", 0.94, 0.8521, 0.3696], ["O", 0.8989, 0.3861, 0.6274], ["Nb", 0.3976, 0.6802, 0.5751], ["O", 0.5114, 0.5184, 0.6908], ["O", 0.8047, 0.2146, 0.8139], ["O", 0.996, 0.9574, 0.6939], ["O", 0.9228, 0.0874, 0.7602], ["O", 0.662, 0.0597, 0.7193], ["N", 0.1727, 0.7602, 0.4576], ["O", 0.9171, 0.6397, 0.4116], ["O", 0.3405, 0.7498, 0.5143], ["Nb", 0.4124, 0.0434, 0.5935], ["O", 0.47, 0.0624, 0.3129], ["Nb", 0.3942, 0.5896, 0.3359], ["O", 0.0578, 0.0025, 0.4899], ["O", 0.9874, 0.1605, 0.4602], ["O", 0.1762, 0.7402, 0.8414], ["H", 0.7156, 0.1609, 0.2312], ["H", 0.8833, 0.2585, 0.2254], ["H", 0.2758, 0.8532, 0.2175], ["H", 0.8807, 0.6386, 0.1999], ["H", 0.0061, 0.1318, 0.8484], ["H", 0.3954, 0.4862, 0.8243], ["H", 0.5103, 0.1939, 0.8966], ["H", 0.0488, 0.4717, 0.8449]]}, "structure_after_r2scan": {"lattice_angstrom": [[11.424, 0.0, 0.0], [-5.712, 9.894, 0.0], [0.0, 0.0, 26.501]], "sites_fractional": [["W", 0.2235, 0.7145, 0.0491], ["Se", 0.8902, 0.3816, 0.9864], ["Se", 0.8902, 0.3827, 0.1124], ["W", 0.3895, 0.0477, 0.0493], ["Se", 0.0569, 0.7151, 0.986], ["Se", 0.0577, 0.7159, 0.1117], ["W", 0.2236, 0.215, 0.0493], ["Se", 0.8898, 0.8818, 0.9862], ["Se", 0.8907, 0.8817, 0.1124], ["W", 0.3896, 0.5482, 0.0493], ["Se", 0.0564, 0.215, 0.9865], ["Se", 0.0567, 0.2145, 0.1126], ["W", 0.5566, 0.8815, 0.0493], ["Se", 0.2213, 0.5461, 0.9868], ["Se", 0.2233, 0.5483, 0.1127], ["W", 0.5562, 0.3819, 0.0494], ["Se", 0.2239, 0.0489, 0.9859], ["Se", 0.2234, 0.0483, 0.1123], ["W", 0.7236, 0.7153, 0.0495], ["Se", 0.3899, 0.3819, 0.9861], ["Se", 0.3897, 0.3817, 0.1125], ["W", 0.8899, 0.048, 0.0495], ["Se", 0.5573, 0.715, 0.9866], ["Se", 0.5564, 0.7148, 0.1125], ["W", 0.7239, 0.2152, 0.0496], ["Se", 0.3901, 0.8814, 0.986], ["Se", 0.3896, 0.8811, 0.1123], ["W", 0.8902, 0.5486, 0.0492], ["Se", 0.557, 0.2151, 0.987], ["Se", 0.5563, 0.2149, 0.1124], ["W", 0.0572, 0.8824, 0.0489], ["Se", 0.7231, 0.5485, 0.9864], ["Se", 0.7232, 0.5483, 0.1123], ["W", 0.0561, 0.3813, 0.0498], ["Se", 0.7234, 0.0485, 0.9864], ["Se", 0.7233, 0.0481, 0.1125], ["N", 0.3832, 0.9216, 0.3937], ["O", 0.2145, 0.206, 0.538], ["O", 0.6535, 0.2786, 0.3592], ["O", 0.2543, 0.7314, 0.5984], ["Nb", 0.6779, 0.7988, 0.4972], ["Nb", 0.9851, 0.0108, 0.4195], ["N", 0.2642, 0.7864, 0.7385], ["O", 0.4527, 0.1948, 0.5484], ["Nb", 0.3115, 0.6418, 0.8364], ["O", 0.5187, 0.7752, 0.7077], ["Nb", 0.9195, 0.3652, 0.5581], ["O", 0.7156, 0.463, 0.5543], ["Nb", 0.1358, 0.7946, 0.7879], ["Nb", 0.5641, 0.1951, 0.7059], ["Nb", 0.0736, 0.7896, 0.4006], ["O", 0.6153, 0.3794, 0.2586], ["Nb", 0.3548, 0.3821, 0.7449], ["N", 0.2064, 0.9814, 0.8028], ["Nb", 0.471, 0.8853, 0.7417], ["N", 0.898, 0.4921, 0.3152], ["O", 0.4064, 0.5496, 0.802], ["O", 0.082, 0.8121, 0.6644], ["Sm", 0.2745, 0.0721, 0.4867], ["O", 0.2316, 0.4462, 0.7326], ["O", 0.6921, 0.5375, 0.3556], ["Sm", 0.08, 0.3366, 0.4079], ["N", 0.7527, 0.2571, 0.522], ["O", 0.2433, 0.4184, 0.4683], ["O", 0.7605, 0.7357, 0.5387], ["O", 0.9669, 0.3468, 0.7233], ["Nb", 0.6038, 0.6801, 0.6662], ["O", 0.7389, 0.3296, 0.7201], ["N", 0.9661, 0.8148, 0.7782], ["Nb", 0.3393, 0.8777, 0.3161], ["N", 0.5321, 0.9996, 0.5674], ["O", 0.1299, 0.544, 0.2524], ["O", 0.9742, 0.6246, 0.7389], ["Nb", 0.9244, 0.4759, 0.6927], ["O", 0.4612, 0.8263, 0.8054], ["O", 0.4667, 0.3804, 0.4954], ["O", 0.7952, 0.7689, 0.6381], ["Nb", 0.206, 0.7601, 0.6677], ["O", 0.0097, 0.031, 0.6008], ["O", 0.4083, 0.7604, 0.3087], ["O", 0.4244, 0.4658, 0.3893], ["N", 0.282, 0.4889, 0.6069], ["O", 0.2097, 0.4828, 0.3464], ["O", 0.4537, 0.0572, 0.757], ["O", 0.6315, 0.642, 0.447], ["N", 0.8025, 0.2602, 0.2323], ["O", 0.3591, 0.3107, 0.8091], ["O", 0.389, 0.9432, 0.6609], ["O", 0.1465, 0.4701, 0.8381], ["O", 0.8386, 0.5811, 0.66], ["Nb", 0.3837, 0.1513, 0.8031], ["Nb", 0.5009, 0.1237, 0.3923], ["Sm", 0.4931, 0.3623, 0.3286], ["N", 0.1456, 0.7508, 0.3438], ["O", 0.1438, 0.9868, 0.4105], ["O", 0.3785, 0.6581, 0.415], ["O", 0.9952, 0.256, 0.5561], ["Nb", 0.7868, 0.4166, 0.254], ["Nb", 0.6219, 0.3215, 0.5037], ["O", 0.7667, 0.9815, 0.5247], ["Nb", 0.1633, 0.4112, 0.666], ["O", 0.7921, 0.8801, 0.4365], ["O", 0.9099, 0.3746, 0.412], ["N", 0.5372, 0.7542, 0.6123], ["Nb", 0.1361, 0.7156, 0.5323], ["Nb", 0.0695, 0.6463, 0.2719], ["N", 0.2226, 0.8359, 0.2547], ["O", 0.2854, 0.3138, 0.6697], ["N", 0.9122, 0.5864, 0.2207], ["O", 0.9756, 0.7058, 0.5676], ["O", 0.4709, 0.2758, 0.7345], ["O", 0.5921, 0.5447, 0.6166], ["O", 0.5585, 0.8849, 0.4689], ["O", 0.2541, 0.9385, 0.553], ["O", 0.393, 0.1964, 0.3973], ["O", 0.5311, 0.21, 0.6384], ["O", 0.7304, 0.7205, 0.7262], ["Nb", 0.7974, 0.6333, 0.5919], ["O", 0.1845, 0.161, 0.739], ["Nb", 0.0291, 0.1071, 0.5374], ["O", 0.6853, 0.4054, 0.4449], ["N", 0.1126, 0.5588, 0.6687], ["O", 0.0351, 0.0589, 0.8492], ["O", 0.3763, 0.6648, 0.8955], ["Nb", 0.0413, 0.0106, 0.7811], ["Nb", 0.828, 0.1777, 0.7537], ["O", 0.6136, 0.7311, 0.3496], ["Nb", 0.424, 0.4957, 0.4602], ["Nb", 0.3707, 0.7969, 0.4452], ["N", 0.04, 0.5294, 0.5245], ["N", 0.4735, 0.158, 0.8575], ["Nb", 0.1241, 0.112, 0.6632], ["Nb", 0.8181, 0.4469, 0.3815], ["O", 0.4865, 0.6426, 0.5146], ["Nb", 0.7306, 0.704, 0.3842], ["N", 0.538, 0.1202, 0.4652], ["O", 0.4274, 0.4982, 0.2912], ["O", 0.0403, 0.2253, 0.6572], ["O", 0.2654, 0.1057, 0.6305], ["Nb", 0.642, 0.0577, 0.5127], ["Sm", 0.4046, 0.34, 0.5958], ["Nb", 0.8989, 0.7525, 0.7079], ["O", 0.0281, 0.1357, 0.3703], ["O", 0.9212, 0.8357, 0.3715], ["O", 0.8796, 0.3841, 0.6246], ["Nb", 0.3828, 0.6625, 0.576], ["O", 0.497, 0.5205, 0.7085], ["O", 0.7956, 0.2144, 0.8128], ["O", 0.9915, 0.9556, 0.7014], ["O", 0.9086, 0.0731, 0.7664], ["O", 0.65, 0.0641, 0.719], ["N", 0.1736, 0.7861, 0.4615], ["O", 0.9082, 0.6287, 0.4142], ["O", 0.3208, 0.7331, 0.5145], ["Nb", 0.4025, 0.0359, 0.5977], ["O", 0.4564, 0.0653, 0.3145], ["Nb", 0.3888, 0.591, 0.3369], ["O", 0.0357, 0.9742, 0.4936], ["O", 0.9893, 0.1508, 0.4633], ["O", 0.1842, 0.7219, 0.8402], ["H", 0.7253, 0.1643, 0.2276], ["H", 0.8918, 0.2675, 0.2226], ["H", 0.2738, 0.8555, 0.2211], ["H", 0.8836, 0.6521, 0.2074], ["H", 0.9942, 0.1108, 0.8601], ["H", 0.4524, 0.527, 0.8276], ["H", 0.5379, 0.1706, 0.886], ["H", 0.065, 0.4503, 0.8561]]}, "definitions": "The barrier for holes is the channel's valence edge less the insulator's, and that for electrons is the insulator's conduction edge less the channel's. By our own rule, the glass's valence edge passes over one filled level for every 20 anions, which in oxides usually puts it 0.2 to 0.7 eV under the highest, and with nitrogen can put it further. Its conduction edge passes over up to as many empty levels that are spread over fewer than ten atoms.", "run_times": ["r²SCAN and HSE06 on the channel in our DFT code, 2 runs (3 to 12 atoms): 24 to 45 s each on 16 vCPUs (AMD EPYC, Intel Xeon).", "melt, quench and vibrations of the glass with PET-MAD, 6 runs (102 atoms): 1,970 to 2,601 s each on 4 vCPUs (AMD EPYC).", "r²SCAN relaxation of the glass in our DFT code, 5 runs (102 atoms): 301 to 576 s each on 16 vCPUs (AMD EPYC).", "levels of the glass in our DFT code, once with HSE06 and twice with dielectric-dependent PBE0, 5 runs (102 atoms): 281 to 441 s each on 16 vCPUs (AMD EPYC, Intel Xeon).", "r²SCAN relaxation of the glass in our DFT code, with no result: 318 s on 16 vCPUs (AMD EPYC).", "melt and quench of the film with PET-MAD, 16 runs (132 atoms): 1,771 to 2,637 s each on 4 vCPUs (AMD EPYC).", "relaxation of the sheet on the film with PET-MAD and D3, 16 runs (168 atoms): 226 to 807 s each on 4 vCPUs (AMD EPYC, Intel Xeon).", "r²SCAN+rVV10 relaxation of the stack in our DFT code, 16 runs (168 atoms): 99 to 246 s each on 16 vCPUs (AMD EPYC, Intel Xeon)."]}